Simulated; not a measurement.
{"formula": "Y2Pd5Au5", "space_group": "C2/m", "property": "optical response and colour of a metal", "method": {"name": "r²SCAN", "program": "dft", "known_error": "In our tests on 21 metals, its reflectance near 633 nm missed the measured one by 4 percentage points in the median, but by 19 to 28 in copper, TiN and AuAl₂, and in an earlier test by 38 in VN."}, "notes": ["The spectrum is that of independent particles, without local fields or spin–orbit coupling. The free electrons' damping isn't calculated, but taken as 0.1 eV. The transitions between bands are smeared by 0.1 eV, and their lifetimes, which would smooth peaks and dips, are left out.", "A reflectance is a flat surface's at normal incidence, and the colour is that of its mirror reflection in daylight. They and ε are means over polarisations. The film is free-standing and has that mean ε, and the sunlight is AM1.5G. The sphere is far smaller than the wavelength, and a value for a range is a mean over photon energy.", "r²SCAN puts the filled d bands of Au too high, so any transitions from them begin too low, in a true metal by some tenths of an eV.", "The lowest plasmon is taken as the first energy at which ε₁ rises through zero with an ε₂ under 2, or under 5 if that zero is sharp."], "structure": {"cell": {"a": 12.109, "b": 4.149, "c": 9.28, "beta": 114.98}, "sites": [["Y", "4i", 0.0838, 0, 0.7478], ["Pd", "2a", 0, 0, 0], ["Pd", "4i", 0.1672, 0, 0.4947], ["Pd", "4i", 0.2556, 0, 0.2533], ["Au", "2d", 0, 0.5, 0.5], ["Au", "4i", 0.3366, 0, 0.9956], ["Au", "4i", 0.4068, 0, 0.7443]], "relaxed_in": "r²SCAN", "starting_structure": "a calculated one from the Alexandria database"}, "values": {"unscreened_plasma_energy_of_free_electrons_eV": 4.06, "least_unscreened_plasma_energy_over_polarisations_eV": 2.93, "polarisation_of_plasmon_and_onset": "in the direction in which the crystal conducts best", "lowest_plasmon_eV": null, "interband_onset_eV": null, "reflectance_percent": {"450 nm": 49, "550 nm": 51, "633 nm": 54, "650 nm": 54}, "permittivity_at_633_nm": {"ε1": -0.19, "ε2": 19}, "interband_ε2": {"0.5 eV": 61, "0.75 eV": 38, "1 eV": 27, "1.25 eV": 24, "1.5 eV": 21, "2 eV": 18, "3 eV": 14, "5 eV": 7.1}, "plasmonic_quality_−ε1/ε2_at_633_nm": 0.01, "colour_CIELAB": {"L*": 77, "a*": 1, "b*": 1, "C*": 2}, "sunlight_absorbed_by_an_opaque_piece_percent": 43, "daylight_through_a_10_nm_film_percent": 26, "width_of_hyperbolic_range_eV": 0.0, "absorption_of_a_small_sphere_in_water_um2_per_um3": {"400 to 700 nm": 16, "700 to 1350 nm": 5.8}, "mean_interband_ε2_from_800_to_2500_nm": 32}, "ground_state": {"method": "r²SCAN", "program": "dft", "energy_above_hull_meV_per_atom": 30, "magnetic_order": "none"}, "notes_on_the_results": {"notes": ["The free electrons' plasma energy is 4.06 eV (4.9 at 16° from c, 4.1 along b and 2.9 at 41° from a). The plasmon is given for light polarised in the direction in which the crystal conducts best. That polarisation's ε₁ first rises through zero at 2.38 eV, but with an ε₂ of 14 that is too damped to count as a plasmon. That polarisation has no plasmon up to 24 eV.", "For light polarised in the direction in which the crystal conducts best, the ε₂ of the transitions between bands is already over 1 at 0.3 eV, the lowest energy that is looked at, so no onset is given.", "At 633 nm, by axis, ε is −3.7 + 15i at 12° from c, −0.48 + 20i along b and 3.6 + 21i at 13° from a. Depending on the polarisation, the reflectance runs from 52 to 54%, a contrast of 3 points by the unrounded values.", "The absorption of a small sphere of it in water has no strong, clear peak between 0.5 and 5 eV, but rises to 70 μm² per μm³ by 5 eV. The sphere's plasmon needs ε₁ near −3.5 and a small ε₂.", "From 0.44 eV to 3.39 eV, ε₁ is negative for one polarisation and positive for another. But to count as hyperbolic it has to be larger in size than ε₂ in both, and no such range is 0.05 eV wide. Within that stretch it comes nearest at 0.72 eV, where ε is −52 + 48i at 7° from c and 9.3 + 45i nearly perpendicular to the bc plane."]}, "run_times": {"this_property": ["r²SCAN single point with independent-particle optics (12 atoms, 288 k-points, 203 bands, k·p interpolation between the k-points): 93 s on 16 vCPUs (AMD EPYC)."]}}